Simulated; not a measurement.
{"formula": "CoGa2Se4", "space_group": "I-4", "property": "Raman spectrum", "method": {"name": "harmonic modes at Γ, from force constants by displacements in r²SCAN, and Born charges and Raman tensors by perturbation theory in PBEsol, with Placzek's formula for a powder's areas at 532 nm and 300 K, off resonance", "program": "The DFT code, with our own scripts for the modes, their symmetries and their areas", "known_error": "In our tests on 11 magnets with a gap, ten of them with a U, half of 62 measured Raman lines were met within 1.2%, and nine in ten within 3.8%."}, "notes": ["Strongest means of largest area. Widths aren't calculated, and a narrow line may stand taller.", "At third order the DFT code takes a magnet only in a GGA without a U, whose gap is usually far too narrow, and the response may then be several times too large.", "Only a few kinds of bond are examined in naming a mode's motion, so it may also stretch others.", "The magnetic order has less symmetry than the atoms, and the modes are averaged over its domains, so any splitting that it causes is left out.", "Scattering by magnons is left out.", "The remaining notes are on the crystal's structure and ground state.", "r²SCAN can choose the wrong magnetic order, or give one to a crystal that really has none."], "caution": "Some of these results are doubtful; see the notes after them.", "values": {"lines_allowed_by_symmetry": 13, "strongest_line_cm-1": null, "strongest_line_percent_of_area": null, "strongest_line_efficiency_1e-9_per_cm_per_sr": null, "total_efficiency_1e-9_per_cm_per_sr": null, "lines": [{"frequency_cm-1": 88, "symmetry": "E", "area_percent_of_strongest": null, "kinetic_energy_and_motion": "Se 67%, Ga 22%"}, {"frequency_cm-1": 101, "symmetry": "B", "area_percent_of_strongest": null, "kinetic_energy_and_motion": "Se 44%, Ga 31%, Co 25%"}, {"frequency_cm-1": 106, "symmetry": "E", "area_percent_of_strongest": null, "kinetic_energy_and_motion": "Se 53%, Ga 36%"}, {"frequency_cm-1": 128, "symmetry": "B", "area_percent_of_strongest": null, "kinetic_energy_and_motion": "Se 62%, Ga 37%"}, {"frequency_cm-1": 139, "symmetry": "A", "area_percent_of_strongest": null, "kinetic_energy_and_motion": "Se 100%"}, {"frequency_cm-1": 181, "symmetry": "A", "area_percent_of_strongest": null, "kinetic_energy_and_motion": "Se 100%"}, {"frequency_cm-1": 202, "symmetry": "A", "area_percent_of_strongest": null, "kinetic_energy_and_motion": "Se 100%; stretches Ga–Se"}, {"frequency_cm-1": 220, "symmetry": "E", "area_percent_of_strongest": null, "kinetic_energy_and_motion": "Co 57%, Se 28%, Ga 15%; stretches Co–Se"}, {"frequency_cm-1": 229, "symmetry": "B", "area_percent_of_strongest": null, "kinetic_energy_and_motion": "Ga 49%, Se 48%; stretches Ga–Se"}, {"frequency_cm-1": 236, "symmetry": "E", "area_percent_of_strongest": null, "kinetic_energy_and_motion": "Se 51%, Ga 41%; stretches Ga–Se"}, {"frequency_cm-1": 243, "symmetry": "B", "area_percent_of_strongest": null, "kinetic_energy_and_motion": "Se 58%, Ga 22%, Co 21%; stretches Co–Se and Ga–Se"}, {"frequency_cm-1": 245, "symmetry": "E", "area_percent_of_strongest": null, "kinetic_energy_and_motion": "Ga 59%, Se 39%; stretches Ga–Se"}, {"frequency_cm-1": 250, "symmetry": "B", "area_percent_of_strongest": null, "kinetic_energy_and_motion": "Co 38%, Ga 36%, Se 27%; stretches Ga–Se and Co–Se"}], "optical_modes_by_where_symmetry_allows_them": {"Raman": "3A", "Raman and infrared": "5B + 5E"}, "mean_electronic_permittivity_in_PBEsol": null}, "structure": {"cell": {"a": 5.534, "c": 10.927}, "sites": [["Co", "2a", 0, 0, 0], ["Ga", "2b", 0, 0, 0.5], ["Ga", "2c", 0, 0.5, 0.25], ["Se", "8g", 0.2387, 0.2596, 0.8698]], "relaxed_in": "r²SCAN", "starting_structure": "a calculated one from the Alexandria database"}, "ground_state": {"method": "r²SCAN", "program": "dft", "energy_above_hull_meV_per_atom": 0, "magnetic_order": "antiferromagnetic"}, "notes_on_the_results": {"notes": ["The program's own bound on the numerical error of the Raman tensors, in PBEsol, stayed over a quarter of their largest entry on the meshes that were tried. That happens where the bands are light and the gap is narrow, and here the gap on the k-mesh is about 0.6 eV. So the lines' areas, the permittivity and any longitudinal frequency are unsettled, and nothing that rests on them counts as a value.", "By the unsettled areas, the line of largest area, at 181 cm⁻¹ and of symmetry A, has an efficiency of 56051 × 10⁻⁹ per cm and steradian, and 71% of the area of all the transverse lines. Together, they have 78801 × 10⁻⁹ per cm and steradian.", "In the vibration at 181 cm⁻¹, with the largest move of an atom taken as 0.1 Å, the first-order changes of length include +0.09 Å for Co–Se (2.42 Å long) and −0.07 to −0.03 Å for Ga–Se (2.42 to 2.43 Å long).", "For the three strongest lines by the unsettled areas, the sites with at least 15% of the kinetic energy are: Se (100%) in the A line at 181 cm⁻¹; Se (58%), Co (21%) and Ga1 (20%) in the B line at 243 cm⁻¹; Co (57%) and Se (28%) in the E line at 220 cm⁻¹. An element's sites are numbered in the structure's order.", "The Raman tensors hadn't settled with the k-points and the real-space grids. The DFT code bounds their error by 29% of the largest entry, and a strength goes as their square.", "With a least direct gap of only 0.63 eV in PBEsol, the Raman strengths are rough, and in our test a gap of 1.2 eV gave ZnO the wrong strongest line. They grow fast as a gap narrows, so any error in the gap shows in them, and a laser of 2.33 eV that is near the real gap, or above it, gives other strengths, by resonance.", "Polar modes are given at their transverse frequencies, with only the Raman area that is scattered within about 15 cm⁻¹ of those. Their longitudinal and oblique waves scatter at other frequencies, up to 259 cm⁻¹, and are left out of the lines, the total and the shares.", "A separate calculation of its harmonic spectrum, by frozen waves, found no imaginary mode at its own wavevectors.", "The remaining notes are on the crystal's structure and ground state.", "Without a U, the gap in r²SCAN of a compound with moments on an open d shell can be several times too narrow."]}, "run_times": {"this_property": ["r²SCAN finite-difference Γ-point phonons with their ground state (14 atoms, 80 k-points, spin-polarised): 15 min on 16 vCPUs (AMD EPYC).", "PBEsol single point, 2 runs (14 atoms, 32 k-points, spin-polarised): 27 to 41 s each on 4 vCPUs (Intel Xeon).", "PBEsol single point, 2 runs (14 atoms, spin-polarised): 30 s (80 k-points) and 49 s (126 k-points) on 16 vCPUs (Intel Xeon).", "PBEsol DFPT Raman tensors and χ⁽²⁾ with their ground state, 2 runs (14 atoms, 480-point k-mesh for the field's response in a reduced basis, spin-polarised): 3.2 h (48 k-points) and 4.0 h (90 k-points) on 32 vCPUs (Intel Xeon).", "PBEsol DFPT permittivity and Born charges with their ground state (14 atoms, 80 k-points, 168-point k-mesh for the density and further k-points of its own for the field's response, spin-polarised): 6.1 min on 32 vCPUs (Intel Xeon).", "PBEsol single point with band energies, 3 runs (14 atoms, 126 k-points, spin-polarised): from 71 s (bands at 45 k-points) to 2.0 min (bands at 228 k-points) on 16 vCPUs (Intel Xeon), summing to 4.6 min.", "Together these used 239 vCPU-hours."]}}